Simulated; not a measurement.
{"material": "amorphous Hf₆₇Al₃₃ oxynitride with 14% N", "nominal_atomic_percent": {"Al": 12.15, "Hf": 24.68, "N": 8.84, "O": 54.32}, "how_its_cells_were_made": "The learned potential PET-MAD-S 1.6 cooled 6 melts of about 101 atoms (starting temperature 4200 to 4500 K) at 92 to 98 K/ps, with its pressure corrected to DFT's, to 45% of their starting temperature, and then to 300 K in a few ps. VASP, in r²SCAN+rVV10 without spin, then relaxed each glass's atoms and volume at 0 K. Springs kept the hot anions from pairing. So fast a quench leaves more disorder than a real glass has, and the composition may really crystallise or unmix.", "cell": "Number 4 of 6. One cell's values scatter about the glass's.", "atoms_in_the_cell": {"Al": 13, "Hf": 25, "N": 9, "O": 56}, "structure": {"method": "A learned potential's quench, last relaxed in r²SCAN+rVV10 by our DFT code.", "cubic_cell_side_angstrom": 10.704, "positions_angstrom": {"Al": [[7.06, 4.32, 1.31], [3.42, 8.3, 6.66], [1.22, 8.02, 9.15], [0.93, 0.3, 1.99], [10.25, 7.4, 1.18], [3.78, 1.61, 1.9], [5.54, 5.39, 4.02], [1.51, 2.42, 10.11], [6.06, 7.2, 1.84], [1.87, 5.66, 0.16], [2.71, 8.03, 1.49], [4.26, 4.03, 0.33], [6.56, 1.12, 0.6]], "Hf": [[3.46, 9.72, 3.64], [8.87, 0.59, 6.38], [2.12, 6.28, 4.51], [2.63, 5.06, 7.85], [7.19, 3.19, 9.0], [1.27, 10.69, 7.84], [3.26, 10.37, 10.51], [4.07, 3.03, 4.84], [7.1, 8.58, 4.86], [4.82, 7.55, 10.01], [8.41, 6.95, 9.77], [10.43, 3.31, 7.37], [8.27, 9.54, 1.87], [1.22, 1.23, 4.93], [10.28, 8.93, 4.51], [1.52, 3.49, 2.45], [9.89, 6.44, 6.73], [9.4, 0.11, 9.97], [3.96, 2.06, 7.92], [6.37, 9.95, 8.19], [9.67, 3.8, 0.17], [8.82, 1.79, 2.91], [6.19, 0.72, 4.34], [6.15, 6.48, 7.3], [7.45, 3.52, 5.83]], "N": [[4.08, 1.12, 3.63], [8.59, 3.53, 1.94], [1.12, 4.04, 0.48], [7.95, 1.85, 4.78], [2.56, 1.03, 9.16], [8.52, 9.99, 4.17], [2.45, 9.86, 1.69], [9.18, 8.55, 0.16], [7.09, 0.81, 2.36]], "O": [[10.54, 1.89, 10.49], [4.56, 8.01, 1.43], [1.03, 10.31, 3.7], [6.0, 3.75, 4.38], [7.58, 4.77, 10.33], [8.8, 7.84, 5.7], [3.82, 3.56, 9.36], [9.68, 5.93, 0.39], [2.81, 8.28, 10.31], [6.34, 4.33, 7.42], [1.27, 7.04, 1.1], [9.26, 3.9, 8.86], [3.84, 5.1, 4.23], [5.76, 1.35, 8.62], [5.86, 3.22, 0.52], [3.59, 3.39, 1.89], [6.59, 7.03, 0.22], [4.54, 6.21, 8.51], [8.09, 6.28, 7.8], [7.16, 8.05, 2.84], [3.59, 3.69, 6.7], [6.65, 7.97, 8.75], [7.34, 10.27, 0.05], [1.07, 5.18, 3.27], [1.41, 3.36, 8.5], [2.1, 1.53, 1.11], [4.74, 0.81, 0.67], [1.73, 6.24, 9.22], [7.98, 1.89, 10.3], [2.12, 2.95, 4.4], [5.41, 9.51, 4.08], [2.43, 1.19, 6.55], [6.13, 5.51, 2.36], [2.89, 9.4, 5.44], [9.85, 0.14, 1.54], [3.67, 5.7, 0.38], [10.31, 1.15, 8.08], [5.24, 1.81, 5.98], [10.3, 7.38, 8.47], [2.2, 8.81, 7.85], [0.56, 9.76, 9.56], [2.8, 7.67, 3.3], [3.03, 6.58, 6.39], [6.9, 10.33, 6.18], [4.78, 9.53, 9.43], [8.1, 2.31, 7.33], [0.52, 7.29, 5.31], [10.38, 2.1, 5.72], [9.12, 4.58, 6.06], [5.22, 8.42, 6.81], [9.95, 8.17, 2.7], [8.36, 10.3, 8.23], [6.3, 6.48, 5.19], [0.04, 10.28, 6.1], [0.82, 5.06, 6.79], [0.31, 1.9, 2.96]]}}, "density": {"method": "The volume that VASP's r²SCAN+rVV10 gave after the learned potential's quench.", "known_error": "It was 4% from the measured density (root mean square) in 45 oxide glasses and dense films.", "g_per_cm3": 7.9}, "thermal_conductivity": {"method": "Calculated by the harmonic theory of Allen and Feldman, in r²SCAN+rVV10 without spin, by our plane-wave PAW DFT code. That relaxed the cell's atoms again at its volume, to 0.003 eV/Å, and found its force constants by perturbation theory, at 500 eV and Γ. They were interpolated to 4×4×4 wavevectors, with the long-ranged forces of the Born charges. A mode's diffusivity sums its couplings to the others by the heat flux, and we gave that sum's delta function a Gaussian's standard deviation of 1.2 meV, which is four spacings of the lower half of the modes. The modes have Bose–Einstein statistics, and the structure is frozen at every temperature. Anharmonicity, the long free paths of sound waves, any electrons' heat and a film's interfaces are left out.", "known_error": "It usually reads low, and it failed its check on films. For about 55 bulk oxide glasses at room temperature, it gave a median 0.8 of the measured value, and 0.65 to 1.1 for eight in ten. About a quarter of those were measured as diffusivities, which we multiplied by our own heat capacities. For 19 oxide and nitride films the median was 0.8 too, but that range was 0.5 to 1.6, and it predicted the changes between one laboratory's films no better than assuming none. In–Zn and In–Ga–Zn oxides read 0.45 to 0.75, and no oxide of Hf or Zr could be checked. Other temperatures are nearly unchecked, and the cold values can be much lower still, as Si₃N₄'s was at 100 K.", "at_300_k_w_per_m_k": 0.824, "along_x_y_and_z_at_300_k_w_per_m_k": [0.842, 0.804, 0.827], "by_temperature_w_per_m_k": {"100 K": 0.361, "150 K": 0.523, "200 K": 0.654, "250 K": 0.752, "300 K": 0.824, "400 K": 0.917, "500 K": 0.97, "600 K": 1.0}}, "dielectric_response": {"method": "Perturbation theory in r²SCAN+rVV10 by our DFT code, on a shifted 2×2×2 mesh, with the ions' part from the harmonic modes at Γ. One soft mode can dominate that part in a cell.", "known_error": "These weren't themselves checked against measurements. In 356 oxide cells both constants were a median 2% above those of a method in VASP, whose static constant erred by about 25% against measured oxides. That one was 1.6 to 1.8 times too high for five of nine films with much La or Zr, and only 0.4 to 0.6 of the four highest measured constants, those of Nb₂O₅, SrTa₂O₆, LaLuO₃ and a bismuth borate.", "electronic_dielectric_constant": 4.35, "static_dielectric_constant": 16.2, "mean_born_charges_e": {"Al": 2.94, "Hf": 4.79, "N": -2.87, "O": -2.36}}, "run_times": ["r²SCAN+rVV10 relaxation, perturbation theory with a field and Allen–Feldman sums in our DFT code (103 atoms): 744 s on 16 vCPUs (AMD EPYC)."]}